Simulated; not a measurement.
{"formula": "CoRhAs", "space_group": "P4/nmm", "property": "electric field gradients and quadrupole couplings", "method": {"name": "r²SCAN", "program": "dft", "known_error": "In our tests on 74 crystals, none a known magnet or with a U, 83 quadrupole couplings lay typically 10% from the measured ones, but small ones can be far off, and in four salts with nearly degenerate d orbitals Fe's Mössbauer splittings were mostly 1.6 to 3 times too large."}, "notes": ["The gradients are for atoms at rest. Vzz is the tensor's principal value of largest size. A coupling is the size of eQVzz/h, for the isotope's tabulated quadrupole moment Q (Stone, IAEA, INDC(NDS)-0833, 2021).", "The gradients are those of the magnetic state, whose order, uneven filling of the orbitals or slight distortion can give a site a gradient or an asymmetry that the structure's symmetry forbids. Where it makes a site's atoms differ, the largest is given. An NQR line leaves out the hyperfine field of that order, which would split it.", "The remaining notes are on the crystal's structure and ground state.", "r²SCAN puts the magnetic metals Cr, Fe and Co too low in energy beside many of their compounds, so one that has been made can seem unstable, most of all where that element is among its competing phases.", "r²SCAN can give a metal moments that are too large, or that the real one lacks, and can choose the wrong order."], "caution": "Some of these results are doubtful; see the notes after them.", "values": {"sites": {"Co": {"Vzz_1e21_V_per_m2": 2.81, "asymmetry": 0.7, "isotope": "59Co", "quadrupole_coupling_size_MHz": 28.6, "highest_NQR_line_MHz": 5.81}, "Rh": {"Vzz_1e21_V_per_m2": -1.58, "asymmetry": 0.11}, "As": {"Vzz_1e21_V_per_m2": -5.21, "asymmetry": 0.07, "Vzz_axis": "along c (towards a neighbouring Rh)", "isotope": "75As", "quadrupole_coupling_size_MHz": 39.2, "highest_NQR_line_MHz": 19.6}}}, "structure": {"origin_choice": 2, "cell": {"a": 3.614, "c": 6.002}, "sites": [["Co", "2a", 0.75, 0.25, 0], ["Rh", "2c", 0.25, 0.25, 0.3622], ["As", "2c", 0.25, 0.25, 0.7564]], "relaxed_in": "r²SCAN", "starting_structure": "a calculated one from the Alexandria database"}, "ground_state": {"method": "r²SCAN", "program": "dft", "energy_above_hull_meV_per_atom": 108, "magnetic_order": "antiferromagnetic"}, "notes_on_the_results": {"notes": ["By Löwdin's projections, As's p orbital along the axis of Vzz holds 1.23 electrons, and the two across it 1.20 each on average. These counts move charge from anions to cations, so they compare only between sites with like neighbours, and to about 0.03 electron. In our tests an imbalance of under 0.2 electron followed the gradient poorly.", "At Co and Rh, a coarser mesh of k-points may change the gradient by up to a quarter, or by 0.04 × 10²¹ V/m² where it is small.", "The remaining notes are on the crystal's structure and ground state.", "In its magnetic order, a distortion strains the crystal by up to 0.6% and shifts atoms by up to 0.02 Å, which is averaged out in the structure that is given."]}, "run_times": {"this_property": ["r²SCAN single point with electric field gradients, 2 runs (12 atoms, spin-polarised): 37 s (540 k-points) and 63 s (1,260 k-points) on 16 vCPUs (AMD EPYC).", "r²SCAN single point (12 atoms, 1,024 k-points, spin-polarised): 98 s on 16 vCPUs (AMD EPYC).", "Together these used 53 vCPU-minutes."]}}